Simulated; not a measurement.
{"formula": "NaPbP3O9", "space_group": "P-1", "property": "refractive index and optical absorption", "method": {"name": "r²SCAN by independent particles, moved to HSE06's gap, without excitons, local fields, phonons or spin–orbit coupling", "program": "dft", "known_error": "In our tests on 54 crystals with direct gaps over 1.2 eV, it missed the refractive index measured below the gap by 3% on average, while Abbe numbers were about a quarter too high, and absorption near the edge was often only half the measured."}, "notes": ["If p, d or f levels of Pb form a band edge, spin–orbit coupling mixes them, which can brighten a weak or forbidden transition, though not one that parity forbids, and can shrink the spread between polarisations.", "The onsets share the error of HSE06's gap. In our tests on 56 compounds of Tl, Pb or Bi, HSE06 without spin–orbit coupling missed the measured gap by 0.5 eV on average, and was usually too wide.", "Coordinates of k are in the reciprocal axes of the conventional cell.", "The remaining notes are on the crystal's structure and ground state.", "The gap in r²SCAN is typically 20 to 30% too narrow, by our tests.", "With spin–orbit coupling a gap in r²SCAN is usually too narrow, so it needn't be nearer the real one than the gap without."], "caution": "Some of these results are doubtful; see the notes after them.", "structure": {"cell": {"a": 6.812, "b": 7.197, "c": 7.795, "alpha": 84.21, "beta": 80.18, "gamma": 84.03}, "sites": [["Na", "2i", 0.0356, 0.1247, 0.1542], ["Pb", "2i", 0.485, 0.7649, 0.853], ["P", "2i", 0.1023, 0.6136, 0.2228], ["P", "2i", 0.2963, 0.8296, 0.4439], ["P", "2i", 0.3303, 0.2856, 0.7713], ["O", "2i", 0.132, 0.3579, 0.6963], ["O", "2i", 0.1465, 0.7592, 0.0733], ["O", "2i", 0.1553, 0.4118, 0.1977], ["O", "2i", 0.1942, 0.6594, 0.3884], ["O", "2i", 0.2445, 0.8313, 0.6373], ["O", "2i", 0.2606, 0.0031, 0.3289], ["O", "2i", 0.3024, 0.1129, 0.8947], ["O", "2i", 0.4176, 0.4373, 0.8439], ["O", "2i", 0.4678, 0.24, 0.5896]], "relaxed_in": "r²SCAN", "starting_structure": "a guess, made by putting other elements into another crystal's structure, and relaxing or resizing it with learned potentials"}, "values": {"refractive_index_at_long_wavelengths": 1.69, "electronic_permittivity": 2.85, "refractive_index_at_589_nm": 1.71, "refractive_index_at_589_nm_by_polarisation": {"at 54° from c": 1.69, "at 38° from a": 1.7, "at 44° from b": 1.73}, "birefringence_at_long_wavelengths": 0.037, "birefringence_at_589_nm": 0.039, "abbe_number": 51, "onset_of_direct_absorption_at_1_per_μm_eV": 6.28, "onset_above_band_gap_eV": 0.13, "onset_of_direct_absorption_at_10_per_μm_eV": 6.52, "direct_absorption_at_589_nm_per_μm": 0, "efficiency_of_an_ideal_solar_cell_0.5_μm_thick_by_direct_absorption_percent": 0.0}, "ground_state": {"method": "r²SCAN", "program": "dft", "energy_above_hull_meV_per_atom": 0, "magnetic_order": "none"}, "notes_on_the_results": {"notes": ["Every transition is moved up by 0.85 eV, which makes the least direct gap 6.22 eV, as in HSE06. The band gap in HSE06 is 6.15 eV, and without phonons nothing is absorbed between the two.", "The transition across r²SCAN's least direct gap, at the zone-boundary point k = (0, 0.5, 0.5), is forbidden or nearly so: its Kane energy 2|p|²/m is under 0.01 eV. The first transition at that point whose mean Kane energy is 1 eV or more lies 0.36 eV higher.", "Some polarisation reaches 1 per μm at 6.24 eV, and at 6.82 eV all of them do, a spread of 0.58 eV. The first polarisation lies at 16° from c and the last at 14° from a, 85° apart.", "Up to 13 eV, the mean ε₂, smoothed by 0.1 eV, has peaks of 2.8 at 8.2 eV and 3.0 at 11.5 eV.", "Spin–orbit coupling, which is left out, narrows the least direct gap by 0.54 eV, and may move the onsets by as much.", "The remaining notes are on the crystal's structure and ground state.", "Learned potentials relaxed some other structures of this formula and put them higher, and DFT didn't calculate them, so one may still be lower."]}, "run_times": {"this_property": ["HSE06 single point with band energies (28 atoms, 18 k-points, bands at 6 k-points): 29 s on 16 vCPUs (Intel Xeon).", "r²SCAN single point with independent-particle optics (28 atoms, 48 k-points, 174 bands, k·p interpolation between the k-points): 43 s on 16 vCPUs (AMD EPYC).", "r²SCAN single point with independent-particle optics (28 atoms, 48 k-points, 1 k-point for the optics, 52 empty bands): 20 s on 16 vCPUs (AMD EPYC).", "Together these used 25 vCPU-minutes."]}}